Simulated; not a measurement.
{"material": "amorphous SiO₂/largely crystalline HfO₂ with an oxide layer of 50% Ca and 50% Y", "family": "dipole layers between amorphous silica and largely crystalline hafnia", "design": {"dopant": "Ca", "codopant": "Y", "share": 50}, "added_cations_1e14_per_cm2": {"Ca": 3.63, "Y": 3.63}, "method": "Learned potentials made this structure. NEP89 quenched the two films, and PET-MAD relaxed them, and then, with every mass set to 25 u, melted the middle of the stack at 5000 K, held it at 3200 K for 4.5 ps, cooled it to 1400 K in 9 ps and then to 100 K, and relaxed it. r²SCAN at 500 eV (PAW, Γ point, dipole correction) then relaxed it for up to 12 steps, towards 0.12 eV/Å. Atoms tagged 0 stayed where the potentials put them, and those tagged 2 moved as one body. The undoped stacks' and crystalline oxides' values were calculated beforehand in the DFT code, with the same PAW files. A threshold shift is the vacuum step of a blank, which is the same stack with a layer of HfO₂, less this stack's.", "check_against_measurements": "This method missed its check: for six elements, differences between mean shifts were 0.32 V off, where 0.25 was allowed and predicting no change gives 0.44. That supports a large change's direction, and not its size. The other quantities are unchecked. No measured shift was compared for Ca. Measured with Y alone, in other stacks: −0.14 V for 0.1 nm of its oxide, and −0.22 V for 0.7 nm (Zheng et al., IEEE Transactions on Electron Devices, 2022).", "limits": "There is no silicon channel, gate metal or fixed charge, and the layer was put at the interface by hand. The potentials have no explicit long-range electrostatics. PET-MAD's energies favour large dipoles more than r²SCAN's do, so it probably exaggerates differences between layers. The slab's free faces can set its gap. The melt's height is fixed by an assumed volume for each oxide, which the added thickness mostly repeats.", "note": "This is one small glass. Its step scatters from glass to glass by 0.6 to 1.2 V, depending on the layer, so only the mean of many is a prediction. A state's shares are as the DFT code divides it among the atoms, and another division would give other shares.", "zero_of_the_shifts": "The blank only adds HfO₂ to HfO₂, which should shift nothing, yet its vacuum step lies 0.26 ± 0.05 V from that of the stack with no layer, for an unknown cause. So the zero of these shifts is unsure by about that much, and those from the blank were mostly more negative than the measured ones.", "threshold_shift_of_all_cells_V": {"mean": -0.735, "standard_error": 0.08, "cells": 128, "mean_from_the_stack_with_no_layer": -0.47}, "r2SCAN": {"vacuum_step_hafnia_less_silica_eV": -0.649, "slab_gap_eV": 3.681, "highest_filled_state_shares": {"O": 0.95, "Si": 0.01, "Hf": 0.02, "Ca": 0.01, "Y": 0.0}, "lowest_empty_state_shares": {"O": 0.57, "Si": 0.37, "Hf": 0.01, "Ca": 0.02, "Y": 0.04}, "threshold_shift_V": -0.996, "largest_force_left_eV_per_angstrom": 0.133, "dopants": {"Ca": {"effective_coordination_number": 4.56, "oxygen_bond_angstrom": 2.295, "share_of_its_oxygens_on_Si": 0.4, "share_of_its_oxygens_on_Hf": 0.67}, "Y": {"effective_coordination_number": 4.74, "oxygen_bond_angstrom": 2.243, "share_of_its_oxygens_on_Si": 0.5, "share_of_its_oxygens_on_Hf": 0.7}}, "Si_O_Si_bridges": 41, "oxygens_on_one_Si": 14, "O_O_bonds": 0}, "structure_from_the_learned_potentials": {"cell_angstrom": [10.5, 10.5, 29.0], "elements": "O Si Si O O Si Si O O Si O O Si O O O O O Si O O O O O O O O O Si O O Si O O O Si Si O O O Si O O O Si O O Si O O Si Si Si O Si O O O O Si O O Si Si Si O Si Si O O O O O O Hf O Hf Hf O O O O Hf Hf O Hf O O O O O O Hf Hf O O Hf Hf O O Hf O O Hf Hf O O O O Hf Hf O O Hf O O Hf O O O O O Hf O O Hf O Hf O Hf O O O O Hf O O O Hf O O O O Hf Ca Y O Ca Ca O O O Ca O O O O Y O O Y Y", "tags": "011101000001011010001111010101010000000011110111101000111001010111011001112211222121221112221211221122122221111211211122121212111222221211221121111111111111111111", "positions_angstrom": [[0.079, 10.281, 7.72], [8.688, 3.906, 11.399], [5.997, 4.831, 12.707], [0.916, 3.8, 9.889], [1.404, 2.57, 7.516], [6.662, 3.525, 9.138], [5.028, 10.358, 7.084], [2.867, 2.865, 5.406], [10.083, 4.404, 7.74], [9.795, 4.608, 6.128], [2.537, 8.238, 8.488], [7.997, 3.357, 10.032], [1.362, 2.436, 5.895], [8.224, 7.915, 11.63], [8.564, 0.074, 11.861], [9.0, 10.304, 5.561], [5.659, 7.661, 9.571], [5.268, 10.115, 8.663], [1.043, 3.939, 8.316], [8.203, 4.44, 5.777], [8.634, 9.277, 9.442], [5.657, 5.986, 11.641], [1.224, 1.742, 11.488], [2.036, 5.573, 14.601], [4.459, 1.349, 6.781], [0.14, 0.233, 12.939], [0.972, 0.906, 5.504], [0.839, 3.129, 14.838], [0.024, 10.211, 6.082], [9.992, 5.393, 14.122], [4.045, 9.175, 6.551], [4.575, 2.547, 11.308], [6.815, 3.069, 7.56], [0.403, 8.743, 5.561], [2.076, 5.134, 7.921], [9.358, 0.05, 8.772], [3.682, 5.298, 8.143], [0.218, 3.483, 5.368], [10.279, 6.094, 5.678], [7.656, 1.917, 5.441], [5.447, 6.15, 10.044], [2.861, 10.466, 16.161], [5.919, 5.369, 14.24], [3.2, 3.262, 10.865], [0.621, 7.326, 6.301], [3.935, 5.621, 9.702], [7.584, 4.387, 12.627], [5.155, 9.168, 9.997], [6.404, 9.696, 10.938], [2.228, 7.192, 6.091], [2.736, 8.992, 15.328], [4.264, 2.882, 6.252], [7.805, 0.562, 6.306], [8.265, 0.832, 7.851], [10.085, 1.139, 11.644], [5.532, 2.687, 9.969], [6.374, 5.138, 9.178], [6.435, 10.212, 6.302], [4.238, 3.925, 7.509], [0.958, 4.515, 14.062], [4.31, 6.599, 7.39], [0.762, 7.983, 10.589], [3.308, 7.849, 7.1], [1.644, 3.276, 11.242], [1.112, 7.907, 9.093], [10.012, 0.881, 9.982], [7.058, 3.302, 5.989], [7.992, 9.323, 10.958], [1.312, 4.285, 12.462], [5.545, 3.432, 5.372], [0.199, 7.421, 7.886], [9.383, 2.586, 12.043], [8.102, 6.606, 16.013], [4.639, 3.697, 19.857], [4.288, 3.73, 22.106], [0.406, 3.733, 23.581], [6.033, 8.932, 19.599], [3.311, 7.368, 18.344], [5.704, 5.485, 21.624], [3.174, 5.48, 21.818], [2.848, 0.229, 23.629], [5.151, 3.5, 12.521], [6.952, 1.98, 23.207], [0.602, 5.512, 19.404], [8.425, 5.481, 21.819], [6.953, 8.979, 23.207], [2.292, 5.551, 17.845], [1.785, 7.147, 19.665], [7.516, 1.954, 17.87], [8.097, 7.229, 23.631], [5.657, 3.733, 23.579], [5.701, 1.983, 21.621], [3.366, 3.794, 18.231], [1.703, 8.978, 23.208], [10.006, 8.693, 17.777], [10.175, 2.231, 17.761], [1.702, 5.479, 23.209], [4.289, 7.231, 22.108], [2.242, 1.789, 18.198], [10.234, 0.249, 19.841], [1.702, 1.98, 23.207], [0.407, 0.233, 23.58], [4.935, 1.763, 17.824], [9.54, 3.73, 22.107], [9.539, 7.232, 22.107], [0.406, 7.235, 23.583], [0.452, 1.984, 21.623], [9.695, 0.376, 15.734], [9.83, 7.136, 20.058], [8.011, 5.219, 14.81], [5.97, 5.628, 19.509], [3.175, 8.979, 21.819], [9.958, 5.317, 17.746], [8.716, 3.69, 17.946], [8.098, 0.229, 23.629], [9.762, 3.671, 19.912], [8.971, 10.136, 14.076], [4.531, 0.316, 19.988], [2.847, 7.227, 23.631], [3.174, 1.982, 21.818], [7.041, 7.264, 19.326], [8.424, 8.981, 21.819], [3.616, 0.18, 18.11], [2.848, 3.73, 23.632], [7.146, 4.03, 19.207], [9.538, 0.231, 22.106], [4.773, 5.703, 17.889], [6.141, 1.921, 19.402], [7.127, 0.072, 19.514], [4.288, 0.231, 22.106], [5.656, 0.235, 23.58], [0.454, 5.485, 21.624], [8.425, 1.982, 21.817], [5.656, 7.234, 23.582], [0.455, 8.757, 19.497], [0.453, 8.984, 21.623], [4.514, 7.259, 20.014], [4.841, 9.014, 18.004], [6.953, 5.479, 23.208], [5.703, 8.984, 21.624], [1.809, 3.827, 19.668], [2.258, 9.292, 18.639], [8.098, 3.729, 23.631], [0.657, 2.148, 19.531], [8.833, 0.149, 17.886], [3.915, 5.603, 15.594], [1.188, 8.662, 15.132], [5.453, 10.019, 13.065], [2.437, 10.287, 12.144], [9.247, 8.198, 14.129], [3.79, 3.626, 16.302], [7.914, 3.719, 16.012], [6.35, 1.985, 15.934], [4.344, 1.139, 11.989], [3.539, 9.248, 13.946], [7.076, 0.253, 14.461], [3.351, 7.734, 16.249], [1.018, 1.458, 16.074], [9.489, 5.252, 11.213], [3.852, 9.169, 10.866], [10.174, 7.363, 16.079], [9.985, 6.996, 12.287]]}, "structure_after_r2SCAN": {"cell_angstrom": [10.5, 10.5, 29.0], "elements": "O Si Si O O Si Si O O Si O O Si O O O O O Si O O O O O O O O O Si O O Si O O O Si Si O O O Si O O O Si O O Si O O Si Si Si O Si O O O O Si O O Si Si Si O Si Si O O O O O O Hf O Hf Hf O O O O Hf Hf O Hf O O O O O O Hf Hf O O Hf Hf O O Hf O O Hf Hf O O O O Hf Hf O O Hf O O Hf O O O O O Hf O O Hf O Hf O Hf O O O O Hf O O O Hf O O O O Hf Ca Y O Ca Ca O O O Ca O O O O Y O O Y Y", "tags": "011101000001011010001111010101010000000011110111101000111001010111011001112211222121221112221211221122122221111211211122121212111222221211221121111111111111111111", "positions_angstrom": [[0.079, 10.281, 7.72], [8.801, 3.78, 11.346], [6.139, 4.794, 12.674], [0.986, 3.75, 9.881], [1.404, 2.57, 7.516], [6.782, 3.484, 9.147], [5.028, 10.358, 7.084], [2.867, 2.865, 5.406], [10.083, 4.404, 7.74], [9.795, 4.608, 6.128], [2.537, 8.238, 8.488], [8.164, 3.242, 9.945], [1.362, 2.436, 5.895], [8.348, 7.894, 11.684], [8.666, 0.032, 11.85], [9.0, 10.304, 5.561], [5.768, 7.619, 9.52], [5.268, 10.115, 8.663], [1.043, 3.939, 8.316], [8.203, 4.44, 5.777], [8.694, 9.245, 9.436], [5.806, 5.977, 11.628], [1.353, 1.667, 11.447], [1.979, 5.463, 14.675], [4.459, 1.349, 6.781], [0.358, -0.004, 12.714], [0.972, 0.906, 5.504], [1.123, 2.894, 14.669], [0.024, 10.211, 6.082], [10.086, 5.114, 13.96], [4.045, 9.175, 6.551], [4.69, 2.514, 11.315], [6.815, 3.069, 7.56], [0.403, 8.743, 5.561], [2.076, 5.134, 7.921], [9.358, 0.05, 8.772], [3.682, 5.298, 8.143], [0.218, 3.483, 5.368], [10.279, 6.094, 5.678], [7.656, 1.917, 5.441], [5.552, 6.116, 10.031], [3.533, 10.182, 15.971], [6.143, 5.306, 14.221], [3.318, 3.11, 10.718], [0.621, 7.326, 6.301], [4.033, 5.586, 9.693], [7.656, 4.204, 12.52], [5.239, 9.115, 9.959], [6.494, 9.63, 10.905], [2.228, 7.192, 6.091], [3.301, 8.738, 15.131], [4.264, 2.882, 6.252], [7.805, 0.562, 6.306], [8.265, 0.832, 7.851], [10.228, 1.054, 11.579], [5.7, 2.647, 10.027], [6.503, 5.092, 9.208], [6.435, 10.212, 6.302], [4.238, 3.925, 7.509], [1.063, 4.321, 13.973], [4.31, 6.599, 7.39], [0.805, 7.947, 10.58], [3.308, 7.849, 7.1], [1.786, 3.184, 11.17], [1.12, 7.902, 9.08], [10.069, 0.88, 9.936], [7.058, 3.302, 5.989], [8.089, 9.276, 10.966], [1.551, 4.219, 12.399], [5.545, 3.432, 5.372], [0.199, 7.421, 7.886], [9.533, 2.496, 12.029], [8.639, 6.502, 16.015], [5.413, 3.34, 19.684], [5.117, 3.382, 21.876], [1.235, 3.385, 23.351], [6.796, 8.566, 19.34], [4.069, 7.034, 18.118], [6.532, 5.137, 21.394], [4.003, 5.132, 21.588], [3.677, -0.119, 23.399], [5.11, 3.582, 12.509], [7.781, 1.631, 22.977], [1.344, 5.187, 19.148], [9.254, 5.132, 21.589], [7.782, 8.63, 22.977], [3.009, 5.24, 17.541], [2.568, 6.793, 19.419], [8.241, 1.634, 17.664], [8.926, 6.88, 23.401], [6.486, 3.385, 23.349], [6.53, 1.635, 21.391], [4.119, 3.418, 18.041], [2.532, 8.63, 22.978], [10.829, 8.395, 17.545], [10.897, 1.921, 17.557], [2.532, 5.131, 22.979], [5.118, 6.882, 21.878], [2.948, 1.376, 18.046], [10.994, -0.089, 19.629], [2.531, 1.631, 22.977], [1.236, -0.115, 23.35], [5.597, 1.575, 17.655], [10.369, 3.382, 21.877], [10.368, 6.884, 21.877], [1.235, 6.886, 23.353], [1.281, 1.636, 21.393], [10.314, 0.169, 15.547], [10.624, 6.795, 19.813], [8.219, 5.176, 14.835], [6.713, 5.27, 19.282], [4.004, 8.631, 21.589], [10.664, 4.99, 17.507], [9.43, 3.377, 17.76], [8.927, -0.119, 23.399], [10.542, 3.361, 19.689], [9.386, 9.91, 14.022], [5.323, -0.027, 19.74], [3.676, 6.879, 23.401], [4.003, 1.634, 21.588], [7.791, 6.894, 19.068], [9.253, 8.632, 21.589], [4.369, -0.156, 17.887], [3.678, 3.381, 23.402], [7.91, 3.67, 19.072], [10.367, -0.117, 21.876], [5.458, 5.238, 17.681], [6.887, 1.592, 19.215], [7.873, -0.282, 19.267], [5.117, -0.117, 21.876], [6.485, -0.114, 23.35], [1.283, 5.136, 21.394], [9.254, 1.633, 21.587], [6.485, 6.885, 23.352], [1.248, 8.427, 19.272], [1.282, 8.635, 21.393], [5.298, 6.916, 19.772], [5.587, 8.663, 17.736], [7.782, 5.131, 22.978], [6.532, 8.635, 21.394], [2.581, 3.504, 19.389], [3.065, 8.962, 18.476], [8.928, 3.381, 23.401], [1.404, 1.808, 19.315], [9.574, -0.182, 17.698], [4.005, 5.213, 15.428], [1.738, 8.524, 14.89], [5.85, 10.072, 13.08], [2.681, 10.14, 12.171], [9.726, 7.976, 14.064], [4.098, 3.196, 16.045], [8.352, 3.633, 15.977], [6.988, 1.789, 15.826], [4.545, 1.11, 12.041], [4.071, 8.995, 13.741], [7.535, 0.046, 14.503], [3.856, 7.44, 16.034], [1.684, 1.24, 15.878], [9.578, 5.137, 11.137], [3.893, 9.082, 10.744], [10.831, 7.031, 15.853], [10.132, 6.861, 12.186]]}, "run_times": ["melt and quench of 2 cells with the learned potential PET-MAD, 64 runs (162 atoms): 2,284 to 5,014 s each on 4 vCPUs (AMD EPYC, Intel Xeon).", "r²SCAN relaxation, 128 runs (162 atoms): 101 to 951 s each on 16 vCPUs (AMD EPYC, Intel Xeon).", "HSE06 single point, 4 runs (162 atoms): 421 to 576 s each on 16 vCPUs (AMD EPYC)."]}